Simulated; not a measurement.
{"step": "Cu(hfac)(cod)* → Cu(cyclo[CCH2CH2CHCHCH2CH2CH])(hfac)* + H*", "covered_by": "C2H5*, 7 in the cell, or 3.8 a nm²", "abbreviations": {"cod": "1,5-cyclooctadiene, C8H12", "hfac": "hexafluoroacetylacetonate, C5HO2F6"}, "face": "θ-CuAl₂(001)", "about": "Part of a network of reactions for the thermal atomic layer deposition of CuAl2 on itself. The slab was cut from the crystal at rev-vdW-DF2's lattice (a = 6.044, c = 4.870 Å), and is 7.1 Å thick, with its lowest 55% of atoms held and Al outermost. In rev-vdW-DF2 it had the lowest surface energy of 29 endings of 9 low-index faces that aren't polar, each in its smallest cell, at chemical potentials midway between those of the film's equilibria with its two neighbouring solids. In rev-vdW-DF2's tests of this slab with Cl, CO and an adatom, a finer k-mesh than the energies' moved an energy of adsorption by up to 0.07 eV (5.8%), a wider cell (where the site was the same) by 0.02 eV (1.8%), and more held layers by 0.10 eV (8.0%), where the percentages are of those energies' mean size. The film is taken to be this form of the crystal, though it may grow in another, or be amorphous.", "method": "Plane-wave PAW DFT in our DFT code. rev-vdW-DF2 made the structures and vibrations, from starts that learned potentials proposed, and r²SCAN+rVV10, optB88-vdW and RPBE are single points on those structures. optB88-vdW is close kin to rev-vdW-DF2, so their agreement shows little. RPBE has no dispersion, so it binds large fragments too weakly, to the slab and to each other. A star marks what is adsorbed. Energies are electronic, with no zero-point energy unless they say so. PET-MAD ran with D3 dispersion. The slab is Al80Cu30, with its lowest 60 atoms held, in a cell of 1.83 nm² by 27.5 Å, with a dipole correction. Its k-mesh is 2×2 shifted for structures and 3×3 for energies, which are extrapolated from a Gaussian smearing of 0.2 eV. Each energy had a search for lower electronic states. rev-vdW-DF2's also tested for a magnet, and the other methods have spin only where it found one. In a bond or a structure the slab's atoms are marked (s) and the layer's (l), and z is from the slab's highest atom under the layer alone. Atoms count as bonded within 1.22 times the sum of their covalent radii plus 0.1 Å, and hollows of different stacking aren't told apart. Wavenumbers are with the slab held still, so by the reduced mass the stretch of a bond to one of its atoms is too low, by up to about half where that atom is much the lighter. The layer is held still too, so the stretch of a heavy atom's bond to one of its light atoms can be several times too low. The layer's copies are spectators, and whatever the equation names is added to them. Every structure has that same count, which stay whole on the slab but are arranged anew, and its energy is taken against the layer alone, as its own search arranged it, which needn't be the lowest way. What is added can squeeze the spectators into the rest of a small cell, which can cost more than on a wide face at this coverage. Only a metal atom that is added, bare or in a complex, may bond to spectators, and not if one of its ligands is their like. Any other bond to one counts as another species, and so as another step. Whether such a layer would form, or last at a process's temperature, isn't tested here. Each reactant and product is at its lowest found, in a cell of its own with the whole layer. But Cu(hfac)(cod)* was sought by landing the free molecule, so a lower form may lie behind a barrier. A path may pass through such a form, and the values still count from the given one.", "the_layer_alone_in_rev-vdW-DF2": {"copies_by_their_bonds": {"C to 1 Al": 7}}, "search": "The learned potential PET-MAD began 18 scans and 40 guesses with the bonds half made, tried tops in 112 further arrangements of the spectators, and refined the lowest. A further search put DFT's top on the clean face among the spectators. DFT tried only the lowest few paths, and a lower one may exist. Moves between sites, of the spectators too, are taken to be faster than the step.", "known_errors": ["Against 15 barriers of small molecules on Ru, Rh, Ir and NiAl, derived from measurements (three are those of functionals that match molecular beams, one of them RPBE), the mean absolute error was 0.41 eV (46% of the mean size) in rev-vdW-DF2, 0.50 (55%) in r²SCAN+rVV10, 0.35 (39%) in optB88-vdW and 0.16 (18%) in RPBE. On average rev-vdW-DF2 put the 7 from the gas 0.56 eV (77%) too low, the 5 splittings on the surface 0.29 eV (31%) too low and the 3 recombinations 0.28 eV (22%) too high. In rev-vdW-DF2, 29 differences between them of over 0.2 eV (0.87 on average) were 58% off, and 86% had the right sign. So rev-vdW-DF2 missed our pass mark (0.2 eV and 25%, with differences under 50% off and 85% right in sign). RPBE met it. Trends between faces are barely tested. No measured case had a halogen, a precursor or a large ligand, or was on Mo or a silicide.", "In all 26 whole reactions that were checked against tabulated enthalpies (of metal halides, carbonyls and RuO₄), all four methods put the way from the gaseous precursor to the film too far uphill, by a mean 1.6 to 1.9 eV a molecule (47% to 57% of the mean size). Their spread doesn't show this error, and how it's shared among the steps is unknown.", "That check is of clean faces. Among spectators only two values were checked, water's binding among O on Ru and CO's barrier to burning among O on Rh (with 0.44 of a layer, against the measured 0.5), and the mean absolute error was 0.18 eV (20% of the mean size) in rev-vdW-DF2, 0.33 (37%) in r²SCAN+rVV10, 0.18 (21%) in optB88-vdW and 0.27 (30%) in RPBE. These are too few for a pass.", "A lower arrangement may exist. A fragment that is no step's reactant has seldom had such a start.", "Of 161 random states and tops on covered faces, a search twice as long from another seed found one lower by over 0.1 eV for 29 (18%), by 1.12 eV at most, and only a higher one for 25. It found one for 1 of the 2 that had none.", "In 14 random cases with no spin in the narrower cells, VASP's r²SCAN+rVV10 gave the saddles' heights over their two ends within 0.008 eV of this program's on average (1.0% of their mean size), and 0.04 eV at worst."], "outcome": "The top is a saddle that was converged on DFT's forces, with a negative curvature along its mode. DFT relaxations from its two sides gave the structures before and after it. Those could stop at 0.05 eV/Å, so either may be a shelf and no true minimum.", "top_above_the_reactants_eV": {"covered": {"rev-vdW-DF2": 1.32, "r²SCAN+rVV10": 1.79, "optB88-vdW": 1.31, "RPBE": 1.93, "range": "0.62 eV, 39% of their mean size (0.48 eV without RPBE)"}}, "top_above_the_free_molecule_eV": {"covered": {"rev-vdW-DF2": -0.98, "r²SCAN+rVV10": -1.23, "optB88-vdW": -1.4, "RPBE": 3.2, "range": "4.60 eV, 270% of their mean size (0.42 eV without RPBE)", "signs": "differ, but only by RPBE's"}}, "entrance": {"about": "A rough estimate of what it costs to get through the layer. PET-MAD pressed the molecule through the layer onto the slab and lifted it off in several ways, and DFT relaxed only the highest point of the lowest one or two, with the height of its centre held and springs that keep its bonds from stretching far, which can raise it. A point whose layer then moved by over 0.8 Å is passed over, so the easiest way in may be lower. It lay 2.7 Å from the slab. That is no saddle, it includes any rearranging of the layer, and the factor has no entropy. In rev-vdW-DF2 it takes 0.6 eV/Å to hold it there, so it's on a steep slope, and the top lies elsewhere. The layer moved by up to 0.4 Å in that relaxation, so a point further in may lie higher.", "above_the_free_molecule_eV": {"r²SCAN+rVV10": 0.05, "optB88-vdW": 0.07, "RPBE": 2.85, "signs": "agree"}, "°C": [200, 300, 400], "log10_Boltzmann_factor": {"rev-vdW-DF2": [-4.4, -3.6, -3.1], "r²SCAN+rVV10": [-0.6, -0.5, -0.4], "optB88-vdW": [-0.8, -0.6, -0.5], "RPBE": [-30.4, -25.1, -21.4], "range": [29.8, 24.6, 21.0], "range_without_RPBE": [3.8, 3.1, 2.7]}}, "rates": {"about": "By transition-state theory, at kT/h over the highest in free energy of the top and the two sides, with no tunnelling, diffusion or count of equivalent paths. Where two fragments meet, a constant is per site, and is to be multiplied by both coverages. The adsorbate's atoms vibrate harmonically on a rigid slab, with imaginary modes and those under 50 cm⁻¹ raised to that, which understates the entropy of what is loosely bound. They leave out the layer's own vibrations and the entropy of its arrangements. The products apart have no energy here, so no rise to them is counted.", "°C": [200, 300, 400], "forward": {"rev-vdW-DF2_zero_point_change_to_the_top_eV": -0.21, "rev-vdW-DF2_prefactor_over_the_top_at_300_°C_per_s": "1.1e+12", "log10_rate_constant_per_s": {"rev-vdW-DF2": [0.2, 2.3, 3.8], "r²SCAN+rVV10": [-4.8, -1.8, 0.3], "optB88-vdW": [0.3, 2.4, 3.9], "RPBE": [-6.4, -3.1, -0.8], "range": [6.7, 5.5, 4.7], "range_without_RPBE": [5.1, 4.2, 3.6]}}, "from_the_gas": {"about": "Of an ideal gas that is trapped at every collision, and then either leaves or takes this step, on 15 sites a nm². It assumes a free way to where the path begins, which may be a ready hole in the layer, so the real chance may be orders of magnitude lower, as by the entrance's factor.", "collisions_per_site_and_s_at_10_Pa": [4100.0, 3800.0, 3500.0], "log10_chance_per_collision_if_the_way_in_is_free": {"rev-vdW-DF2": [0.0, 0.0, -0.1], "r²SCAN+rVV10": [0.0, 0.0, 0.0], "optB88-vdW": [0.0, 0.0, 0.0], "RPBE": [-40.7, -35.0, -30.9], "range": [40.7, 35.0, 30.9], "range_without_RPBE": [0.0, 0.0, 0.1]}}}, "in_rev-vdW-DF2": {"apart": {"Cu(hfac)(cod)*": "Cu to 2 Al; O to 1 Al (×2); C to 1 Al"}, "along_the_path": {"before": {"eV_against_the_top_on_the_structures_mesh": -0.94, "parting_C4–H5_Å": 1.1, "bonded": "Cu to 2 Al; O to 1 Al (×2); C to 1 Al"}, "top": {"eV_against_the_top_on_the_structures_mesh": 0.0, "parting_C4–H5_Å": 1.45, "bonded": "Cu to 2 Al; C to 1 Al (×2); H to 1 Al; O to 1 Al (×2)"}, "after": {"eV_against_the_top_on_the_structures_mesh": -0.81, "parting_C4–H5_Å": 2.9, "bonded": "Cu to 2 Al; C to 1 Al (×2); H to 1 Al; O to 1 Al (×2)"}}, "at_the_top": {"bonds_to_the_slab_Å": {"Cu1–Al(s)": [2.76, 2.91], "C4–Al(s)": [2.12], "H5–Al(s)": [1.94], "O22–Al(s)": [1.81], "C23–Al(s)": [2.21], "O27–Al(s)": [1.86]}, "own_bonds_Å": {"Cu1–C2": 2.11, "Cu1–C4": 2.2, "C2–C4": 1.41, "C4–C6": 1.52, "C6–C9": 1.56, "Cu1–C12": 2.21, "C9–C12": 1.51, "Cu1–C14": 2.24, "C12–C14": 1.37, "C14–C16": 1.51, "C2–C19": 1.51, "C16–C19": 1.55, "Cu1–O22": 2.14, "O22–C23": 1.43, "C23–C24": 1.47, "C24–C26": 1.35, "Cu1–O27": 2.11, "C26–O27": 1.36, "C26–C28": 1.51, "C28–F29": 1.37, "C28–F30": 1.35, "C28–F31": 1.37, "C23–C32": 1.52, "C32–F33": 1.36, "C32–F34": 1.38, "C32–F35": 1.35}, "bader_charge_e": -2.64, "bader_charges_e": {"Cu1": 0.62, "C2": -0.12, "C4": -0.59, "C6": 0.03, "C9": 0.04, "C12": -0.09, "C14": -0.09, "C16": 0.04, "C19": 0.04, "O22": -1.3, "C23": 0.08, "C24": -0.03, "C26": 0.53, "O27": -1.32, "C28": 1.7, "F29": -0.63, "F30": -0.64, "F31": -0.65, "C32": 1.68, "F33": -0.64, "F34": -0.63, "F35": -0.66}, "work_function_eV": {"the_layer_alone": 4.27, "with_it": 4.11}, "wavenumbers_cm-1": "1098i 57 62 64 70 75 79 84 95 99 110 114 122 136 151 158 168 187 200 213 216 241 261 276 286 321 329 332 348 376 383 404 429 451 476 493 499 516 519 556 597 614 636 641 673 682 725 735 780 784 798 821 840 847 850 858 880 911 937 945 957 974 990 1008 1014 1016 1024 1057 1076 1089 1091 1144 1158 1168 1176 1193 1211 1230 1242 1263 1285 1292 1312 1317 1326 1373 1407 1423 1429 1438 1463 1562 1613 2912 2914 2953 2959 2972 2987 3002 3015 3029 3059 3072 3095", "to_the_nearest_spectators_Å": ["H7–H(l) 2.01", "H8–H(l) 2.05", "H25–H(l) 2.10"]}}, "notes": ["Cu(hfac)(cod)* is bound differently on the clean face (Cu to 1 Al; O to 1 Al; C to 1 Al; O to 2 Al), so the two faces' values are of unlike states.", "In RPBE the reactant lies above the free molecule at this structure, so barriers and rates from that state mean little there."], "doubts": ["Some of these results are doubtful; see the notes after them."], "notes_on_the_results": {"doubts": ["In rev-vdW-DF2 1 of 6 starts of Cu(hfac)(cod)* didn't stay as they were. The lowest of those became Cu(cod)* + hfac*, 0.21 eV below the given state, which may be short-lived.", "On PET-MAD 14 of 112 starts of Cu(hfac)(cod)* broke up, so it may split where it reaches the slab, as most of those starts put it in a ready hole in the layer. Its state is only the lowest that stayed whole.", "In rev-vdW-DF2 4 of 5 starts of Cu(hfac)(cod)* on the clean face didn't stay as they were. The lowest of those became Cu(cod)* + hfac*, 0.62 eV below the given state, which may be short-lived.", "On PET-MAD 19 of 112 starts of Cu(hfac)(cod)* on the clean face broke up, so it may split as it lands. Its state is only the lowest that stayed whole.", "The top, with the layer, moves an atom of the slab by about 0.84 Å, so it doesn't simply lie on the face as that was cut."]}, "run_times": ["a search for a fragment's layers with the learned potential PET-MAD (250 atoms): 13,438 s on 16 vCPUs (AMD EPYC).", "anneals by molecular dynamics, and relaxations with a learned potential, and not DFT (159 atoms): 118 s on one shared H100.", "relaxations with a learned potential, and not DFT (159 atoms): 2 s on one shared H100.", "rev-vdW-DF2 relaxation of a slab in our DFT code, 5 runs (159 atoms): 131 to 1,010 s each on 16 vCPUs (AMD EPYC, Intel Xeon).", "rev-vdW-DF2 single point on a slab in our DFT code, with a search for lower electronic states, 3 runs (159 atoms): 116 to 503 s each on 16 vCPUs (AMD EPYC, Intel Xeon).", "a search for a fragment's poses with the learned potential PET-MAD (145 atoms): 3,083 s on 16 vCPUs (AMD EPYC).", "a search for a step's saddles with the learned potential PET-MAD, 3 runs (145 to 194 atoms): 2,119 to 5,335 s each on 16 vCPUs (AMD EPYC).", "a search for a fragment's poses among spectators with the learned potential PET-MAD (194 atoms): 5,325 s on 16 vCPUs (Intel Xeon).", "rev-vdW-DF2 search for a saddle and its ends in our DFT code, with the learned potential PET-MAD choosing the steps, 3 runs (194 atoms): 1,400 to 1,794 s each on 16 vCPUs (AMD EPYC, Intel Xeon).", "r²SCAN+rVV10 single point on a slab in our DFT code, with a search for lower electronic states, 2 runs (159 to 194 atoms): 239 to 245 s each on 16 vCPUs (AMD EPYC).", "optB88-vdW single point on a slab in our DFT code, with a search for lower electronic states, 2 runs (159 to 194 atoms): 95 to 98 s each on 16 vCPUs (AMD EPYC).", "RPBE single point on a slab in our DFT code, with a search for lower electronic states, 2 runs (159 to 194 atoms): 73 to 76 s each on 16 vCPUs (AMD EPYC).", "a run of our DFT code that needed more memory (194 atoms): 449 s on 16 vCPUs (Intel Xeon).", "rev-vdW-DF2 single point on a slab in our DFT code, with a search for lower electronic states (194 atoms): 186 s on 32 vCPUs (AMD EPYC).", "rev-vdW-DF2 force constants of an adsorbate by finite differences in our DFT code, 6 runs (194 atoms): 882 to 3,186 s each on 16 vCPUs (AMD EPYC, Intel Xeon)."]}